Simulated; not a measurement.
{"formula": "W2SeS3", "space_group": "Pm", "property": "quasiparticle band gap", "method": {"name": "G₀W₀ from r²SCAN, without phonons or spin–orbit coupling, but for the values that name the coupling", "program": "dft", "known_error": "In our tests on nine chalcogenides, nitrides and silicides of early transition metals, G₀W₀ from r²SCAN missed the measured gap by 0.15 eV on average, and was usually too wide."}, "notes": ["For the gap with spin–orbit coupling, each band edge is moved as the coupling moves it in r²SCAN.", "The DFT code gives the quasiparticle levels, and our own scripts extrapolate them in plane waves and k-points and interpolate them onto a denser mesh of k-points.", "Coordinates of k are in the reciprocal axes of the conventional cell."], "caution": "The crystal's structure or ground state is in some doubt; see the notes after the results.", "values": {"band_gap_eV": 1.53, "gap_type": "indirect", "valence_top_at": "zone-boundary point k = (0, 0, 0.5)", "conduction_bottom_at": "near k = (0, 0.36, 0)", "least_direct_gap_eV": 2.13, "least_direct_gap_at": "near k = (0, 0.34, 0)", "numerical_error_eV": 0.06, "quasiparticle_weight_at_valence_top": 0.76, "quasiparticle_weight_at_conduction_bottom": 0.77, "gap_between_the_same_states_in_r²SCAN_eV": 1.14, "gap_between_the_same_states_with_bare_exchange_eV": 5.7, "band_gap_with_spin_orbit_eV": 1.4, "least_direct_gap_with_spin_orbit_eV": 1.81}, "structure": {"cell": {"a": 5.544, "b": 3.204, "c": 7.343, "beta": 120.31}, "sites": [["W", "1a", 0, 0, 0], ["W", "1b", 0.4943, 0.5, 0.9994], ["Se", "1a", 0.8442, 0, 0.2696], ["S", "1a", 0.5032, 0, 0.758], ["S", "1b", -0.0016, 0.5, 0.7539], ["S", "1b", 0.3274, 0.5, 0.2443]], "relaxed_in": "r²SCAN+rVV10", "starting_structure": "a calculated one from the Open Quantum Materials Database"}, "ground_state": {"method": "r²SCAN+rVV10", "program": "dft", "energy_above_hull_meV_per_atom": 3, "band_gap_eV": 1.12, "band_gap_with_spin_orbit_eV": 0.99, "magnetic_order": "none"}, "notes_on_the_results": {"notes": ["G₀W₀ starts from r²SCAN without rVV10, whose gap on this structure is 1.14 eV.", "On 128 k-points, with the screening and the empty bands cut off at 100 eV, G₀W₀'s gap is an unconverged 1.46 eV. Extrapolating the mesh, from 64 and 128 points, changes that by 0.00 eV. Extrapolating the basis, by runs with harder PAW files and cutoffs of up to 260 eV on a coarser mesh, and by a remainder that is fitted to higher cutoffs in small cells, changes it by +0.07 eV. An edge lies between the mesh's points, where the correction is interpolated. The numerical error is about ±0.06 eV, mostly from the basis.", "The remaining notes are on the crystal's structure and ground state.", "The crystal's relaxation moved far from the starting structure."]}, "run_times": {"this_property": ["G₀W₀@r²SCAN quasiparticle energies with their ground state, 4 runs (6 atoms): from 15 s (16 k-points, 287 bands, 100 eV screening cutoff) to 53 s (16 k-points, 587 bands, 165 eV screening cutoff) on 4 vCPUs (AMD EPYC), summing to 2.2 min.", "G₀W₀@r²SCAN quasiparticle energies with their ground state, 2 runs (6 atoms): 40 s (128 k-points, 287 bands, 100 eV screening cutoff) and 49 s (16 k-points, 1,117 bands, 260 eV screening cutoff) on 16 vCPUs (AMD EPYC).", "r²SCAN+rVV10 single point with band energies, 2 runs (6 atoms, 72 k-points): 9 s (bands at 2 k-points) and 10 s (bands at 44 k-points) on 4 vCPUs (AMD EPYC).", "r²SCAN single point, 2 runs (6 atoms): 7 s (72 k-points) and 13 s (320 k-points) on 4 vCPUs (AMD EPYC).", "r²SCAN single point with band energies, 3 runs (6 atoms, 72 k-points): from 7 s (bands at 1 k-point) to 18 s (bands at 165 k-points) on 4 vCPUs (AMD EPYC), summing to 34 s.", "r²SCAN+SOC single point with band energies (6 atoms, 72 k-points, with a search for the band edges over many further k-points): 12 s on 16 vCPUs (AMD EPYC).", "Together these used 41 vCPU-minutes."]}}